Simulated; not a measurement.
{"formula": "Pt", "space_group": "Fm-3m", "property": "a first look at the mean thermal expansion and, from orthorhombic up, each axis's", "method": {"name": "quasi-harmonic phonons in a learned potential, starting from the crystal as relaxed in r²SCAN", "program": "the learned potential PET-OMat", "settings": {"potential": "PET-OMat"}, "run_in": "PET-OMat", "by_quantity": ["bulk modulus: PET-OMat, Reuss's bound at 300 K, on a structure that the potential relaxed and DFT didn't", "Grüneisen parameter, linear thermal expansion: PET-OMat, quasi-harmonic to first order, on a structure that the potential relaxed and DFT didn't, at 300 K", "heat capacity: PET-OMat, quasi-harmonic to first order, at constant pressure, on a structure that the potential relaxed and DFT didn't, at 300 K", "mean linear thermal expansion: PET-OMat, quasi-harmonic to first order, on a structure that the potential relaxed and DFT didn't"], "in_general": "The potential, not DFT, relaxes the crystal, whose phonons are calculated with it pulled and pushed. Grüneisen's relation gives the expansion, at the volume of 0 K. A potential's phonons can change erratically with strain. Which axis expands most is often wrong. The potential gives the forces and stresses. Our own scripts relax the crystal and take its compliance and force constants by finite differences, phonopy interpolates those, and the scripts sum over the modes.", "caveats": ["This first-order formula was chosen here over the full quasi-harmonic one because it matched measured expansions better, and this crystal may have been among those compared."]}, "notes": ["Thermal expansion, quasi-harmonic to first order, in the learned potential PET-OMat, which learned PBE. The potential itself relaxed the crystal, to 15.64 Å³ per atom, and every value here is for that structure, which DFT didn't relax. The phonons are on a dense mesh, with the crystal pulled and pushed a little. It leaves out electrons, spins, defects, melting and other changes of phase, and any anharmonicity beyond the modes' shift with strain."], "structure": {"cell": {"a": 3.94}, "sites": [["Pt", "4a", 0, 0, 0]], "relaxed_in": "r²SCAN", "starting_structure": "a measured one from the Crystallography Open Database"}, "values": {"mean_linear_thermal_expansion_at_300_K_by_a_learned_potential_in_10⁻⁶/K": 10.7, "mean_linear_thermal_expansion_from_300_to_1000_K_by_a_learned_potential_in_10⁻⁶/K": 10.9, "mean_Grüneisen_parameter_at_300_K_by_a_learned_potential": 2.83, "thermal_pressure_coefficient_at_300_K_by_a_learned_potential_in_MPa/K": 7.31, "Reuss_bulk_modulus_at_300_K_by_a_learned_potential_in_GPa": "224.5 (and 228.8 at 0 K without vibrations)", "heat_capacity_at_constant_pressure_at_300_K_by_a_learned_potential_in_J/(K·mol_of_atoms)": 25.0, "thermal_expansion_along_a_at_300_K_by_a_learned_potential_in_10⁻⁶/K": 10.7, "thermal_expansion_along_b_at_300_K_by_a_learned_potential_in_10⁻⁶/K": 10.7, "thermal_expansion_along_c_at_300_K_by_a_learned_potential_in_10⁻⁶/K": 10.7}, "notes_on_the_results": {"notes": ["At 300 K the mean linear coefficient is 10.7 × 10⁻⁶/K. The mean coefficient is 9.0 at 100 K, 10.4 at 200 K, 10.8 at 400 K, 10.9 at 500 K, 10.9 at 700 K, 10.9 at 1000 K and 10.9 at 1300 K, and averages 10.9 from 300 to 1000 K. The modes and the stiffness are kept as at 0 K, so a real crystal's coefficient usually rises further when hot.", "At 300 K the coefficient is the mean Grüneisen parameter, 2.83, times the heat capacity, 2.58 J/(K cm³), over three times the bulk modulus, 227.8 GPa by Reuss's bound, all at the volume that zero-point motion gives at 0 K. The first two multiply to the thermal pressure coefficient, by which the pressure rises at fixed volume: 7.31 MPa/K.", "The lowest third of the modes, at 62 cm⁻¹ on average, have a Grüneisen parameter of 3.12, and add 4.0 × 10⁻⁶/K to the mean coefficient. For the middle third (102 cm⁻¹) those are 2.79 and 3.5, and for the highest (154 cm⁻¹) 2.58 and 3.2.", "Zero-point motion changes the static crystal's volume by +0.24%, and warming to 300 K by a further +0.77%. That takes the bulk modulus from the static crystal's 228.8 GPa to 224.5. The heat capacity at 300 K is 24.3 J/(K·mol of atoms) at constant volume, and 25.0 at constant pressure."]}, "run_times": {"this_calculation": ["The learned potential PET-OMat, relaxation (1 atom): 10 s on 4 vCPUs (AMD EPYC).", "The learned potential PET-OMat, relaxation, and quasi-harmonic phonons in supercells (1-atom unit cell): 26 s on 4 vCPUs (AMD EPYC).", "Together these used 2.4 vCPU-minutes."]}}